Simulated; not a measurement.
{"subject": "Diffusion of one Sb adatom at a close-packed step of Ta(110)", "series": ["Adatoms at a close-packed step of Ta(110), in which the adatom changes", "Sb adatoms at a close-packed step of metals' bcc (110) faces, in which the substrate's metal changes"], "substrate": "The cell has Ta₈₀ and one adatom, in 11.37 × 12.28 Å at 90°, and is 25.1 Å high. It was cut from the bcc crystal (a = 3.281 Å in PBEsol), with close-packed rows along x, and its lowest 40 atoms are held. The slab is the vicinal (5 4 1) face, whose straight steps have no kinks and lie only four or five rows apart. The clean slab was relaxed in each semilocal method, also from one random shake, which found nothing lower by over 0.02 eV. No other reconstruction was tried, whatever the real face does.", "method": {"PBEsol": "Plane-wave PAW in the DFT code, with a cutoff of 420 eV (the middle of a smooth one), 3 × 3 k-points centred on Γ, Gaussian smearing of 0.15 eV extrapolated to zero, and a dipole correction. Sites and saddles were run without spin, unless a test of each found a lower magnetic state. Each site and saddle is converged to 0.03 eV/Å on DFT's own forces, and each saddle's DFT curvature along its path is negative or nearly zero, unless a doubt says otherwise. Forces had an SCF tolerance of 1e-6 eV an atom, which is looser than the default. Each energy had the default, and the program's search for lower electronic states. In a magnetic slab that search keeps the order of the slab's moments.", "r²SCAN+rVV10": "Converged in the same way at its own lattice constant (+0.4%), with a cutoff of 450 eV. Its points began at PBEsol's, and it had no search of its own for other sites or paths.", "RPBE": "Converged in the same way at its own lattice constant (+1.8%), with a cutoff of 420 eV. Its points began at PBEsol's, and it had no search of its own for other sites or paths.", "search": "The learned potential PET-MAD-S v1.6.0, corrected to this case's 36 PBEsol points, proposed the structures. From 26 unlike places it found 4 sites and traced 5 paths between sites, and 1 exchange with one surface atom, of which DFT followed the lowest if it came within about 0.6 eV of the hops. Every energy here is DFT's, but which sites a saddle joins, and the stability of each point in other directions, rest on that corrected potential.", "left_out": "The energies have no zero-point or thermal part, and no spin–orbit coupling. The cell is neutral, and the surface has no defects but those named."}, "known_errors": ["Against 5 measured barriers along steps, r²SCAN+rVV10's median error is 35% (0.27 eV), and against 10 measured Ehrlich–Schwoebel barriers it is 0.15 eV (120% of their mean size), with 0.68 eV the worst. PBEsol's are 39% and 136%, and RPBE's 30% and 98%. Always guessing the median measured value would err by 18% and 0.05 eV (44%), so both miss our marks. It was noticed afterwards that one measured descent probably counts from a trap at the step's brink. Counted so, r²SCAN+rVV10's median error falls to 0.10 eV (85%), which still misses. Real steps have kinks, at which descent can be easier. On flat faces, mostly of metals, r²SCAN+rVV10's barriers have a median error of 26% against 87 measurements, which misses our mark of 20%.", "Against 26 measured adsorption energies of metal atoms, nearly all on metals, r²SCAN+rVV10's median error is 26% (0.53 eV; always guessing the measured median gives 15%), and it binds too strongly in 21. That misses our mark of 10%.", "A harder search from other starts, begun on another potential, was made for 7 random cases of this sort (1 slower one had not ended, and may do worse). It changed none of 27 barriers by over 0.03 eV, and 1 more had a value in only one of the searches. Rearranged structures are only met by chance, and it met one over 0.1 eV below the usual search's lowest in none of those cases.", "In 4 random cases at steps, one more layer with a finer k-mesh and more vacuum changed barriers by a mean of 0.02 eV (4% of their mean size) and at most 0.05 eV, and adsorption energies by a mean of 0.01 eV (1% or less of their mean size) and at most 0.01 eV. It changed one case's Ehrlich–Schwoebel barriers by more, from +0.09 to -0.06 eV by a hop, and from -0.07 to -0.16 by exchange. Wider terraces weren't tried. "], "meanings": "An adsorption energy is from the clean slab and the free atom, and is negative where the atom binds. The terrace's hop runs along the step, between the first and second rows behind the edge's own. A barrier for descending counts from the lowest site at the brink, or from the terrace's if the brink has none. An Ehrlich–Schwoebel barrier is the descent's saddle less that of the terrace's hop. In an exchange the adatom takes the place of an atom of the edge, and pushes it out to the step's foot. Exchange on the terrace and along the foot isn't covered, though on some (100) faces it is the terrace's easier move.", "doubts": ["Some of these results are doubtful; see the notes after them."], "energies_eV": {"barrier for hopping on the terrace": {"PBEsol": 0.399, "RPBE": 0.369}, "barrier for hopping along the step's foot": {"PBEsol": 0.616, "r²SCAN+rVV10": 0.65, "RPBE": 0.568}, "barrier for descending by a hop": {"PBEsol": 1.003, "r²SCAN+rVV10": 1.03, "RPBE": 0.857}, "Ehrlich–Schwoebel barrier, by a hop": {"PBEsol": 0.652, "r²SCAN+rVV10": 0.644, "RPBE": 0.518}, "barrier for descending by exchange": {"PBEsol": 0.926, "r²SCAN+rVV10": 0.854, "RPBE": 0.882}, "Ehrlich–Schwoebel barrier, by exchange": {"PBEsol": 0.575, "r²SCAN+rVV10": 0.468, "RPBE": 0.544}, "energy at the step's foot, from the terrace": {"PBEsol": -0.78, "r²SCAN+rVV10": -0.834, "RPBE": -0.614}, "adsorption energy at the step's foot": {"PBEsol": -5.595, "r²SCAN+rVV10": -5.565, "RPBE": -4.628}}, "agreement_between_methods": ["The barrier for hopping along the step's foot spans 0.082 eV among these 3 methods, or 13% of their mean size.", "The adsorption energy at the step's foot spans 0.967 eV among these 3 methods, or 18% of their mean size.", "Of descent by a hop and descent by exchange, descent by a hop is lower in RPBE, while descent by exchange is lower in PBEsol and r²SCAN+rVV10.", "They agree on the sign of each energy that more than one of them gives."], "rates_per_second": {"about": "At 25, 100, 250 and 400 °C, for crossing one copy of that saddle from the site that its barrier counts from, by transition-state theory with no tunnelling or recrossing. Every method takes PBEsol's prefactors, which treat the adatom alone, on a held slab, as a quantum harmonic oscillator. The prefactors haven't been checked against measurements, and an error of 0.1 eV in a barrier changes a rate 49-fold at 25 °C and 5.6-fold at 400 °C.", "hopping on the terrace": {"prefactor": "1.7e12, 1.7e12, 1.7e12, 1.7e12 (from vibrations of 1.7, 3.1 and 4.5 THz at the site, and 2.8 and 4.6 THz across the saddle)", "PBEsol": "3.1e5, 7.1e6, 2.5e8, 1.8e9", "r²SCAN+rVV10": "5.4e5, 1.1e7, 3.4e8, 2.3e9", "RPBE": "1.0e6, 1.8e7, 4.9e8, 3.0e9", "fastest_over_slowest": "3.2, 2.5, 1.9, 1.7"}, "hopping along the step's foot": {"prefactor": "2.4e12, 2.4e12, 2.4e12, 2.4e12 (from vibrations of 2.2, 3.4 and 4.0 THz at the site, and 3.0 and 4.1 THz across the saddle)", "PBEsol": "9.2e1, 1.1e4, 2.7e6, 5.8e7", "r²SCAN+rVV10": "2.4e1, 3.9e3, 1.3e6, 3.2e7", "RPBE": "5.9e2, 5.0e4, 8.0e6, 1.3e8", "fastest_over_slowest": "24, 13, 6.2, 4.1"}, "descending by a hop": {"prefactor": "2.0e12, 2.0e12, 2.0e12, 2.0e12 (from vibrations of 1.8, 3.0 and 4.5 THz at the site, and 2.6 and 4.7 THz across the saddle)", "PBEsol": "2.3e-5, 5.8e-2, 4.4e2, 6.3e4", "r²SCAN+rVV10": "7.9e-6, 2.5e-2, 2.4e2, 4.0e4", "RPBE": "6.7e-3, 5.4e0, 1.1e4, 7.8e5", "fastest_over_slowest": "8.4e2, 2.2e2, 46, 20"}, "descending by exchange": {"prefactor": "1.7e12, 1.7e12, 1.7e12, 1.7e12 (assumed to be that for hopping on the terrace, so these rates may be tenfold off or more)", "PBEsol": "3.9e-4, 5.4e-1, 2.1e3, 2.0e5", "r²SCAN+rVV10": "6.4e-3, 5.1e0, 1.0e4, 7.0e5", "RPBE": "2.2e-3, 2.1e0, 5.5e3, 4.3e5", "fastest_over_slowest": "16, 9.4, 4.9, 3.5"}}, "sites_and_saddles_in_PBEsol": {"terrace site": {"nearest_neighbours_A": "2 Ta at 2.76, 2 Ta at 3.10", "distance_beyond_the_edge's_row_A": -3.87, "height_over_the_edge's_row_A": 2.23, "most_displaced_atom_of_the_slab": "Ta, by 0.11 Å", "adatom's_Bader_charge_e": -0.6, "adatom's_Hirshfeld_moment_muB": 0.0, "change_in_the_work_function_eV": 0.07, "atoms_around_the_adatom_A": "Sb 0.00 0.00 0.00; Ta 1.03 1.02 -2.35; Ta -1.02 -1.80 -1.84; Ta 1.85 -1.69 -1.82; Ta -1.84 0.93 -2.32; Ta 0.01 -0.77 -4.27"}, "saddle on the terrace": {"energy_over_the_terrace_site_eV": 0.399, "nearest_neighbours_A": "2 Ta at 2.74", "distance_beyond_the_edge's_row_A": -3.85, "height_over_the_edge's_row_A": 2.3, "most_displaced_atom_of_the_slab": "Ta, by 0.23 Å", "adatom's_Bader_charge_e": -0.55, "adatom's_Hirshfeld_moment_muB": 0.0, "change_in_the_work_function_eV": 0.06, "adatom's_rough_share_of_the_motion_along_the_path": 0.97, "atoms_around_the_adatom_A": "Sb 0.00 0.00 0.00; Ta -0.47 1.09 -2.47; Ta 0.52 -1.87 -1.94; Ta -2.31 -1.65 -1.87; Ta 2.36 0.89 -2.35; Ta -3.29 0.96 -2.43; Ta 3.34 -1.74 -1.92"}, "site at the brink": {"energy_over_the_terrace_site_eV": 0.048, "nearest_neighbours_A": "1 Ta at 2.76, 1 Ta at 2.77, 1 Ta at 3.04, 1 Ta at 3.07", "distance_beyond_the_edge's_row_A": -1.14, "height_over_the_edge's_row_A": 2.19, "most_displaced_atom_of_the_slab": "Ta, by 0.24 Å", "adatom's_Bader_charge_e": -0.59, "adatom's_Hirshfeld_moment_muB": 0.0, "change_in_the_work_function_eV": 0.12, "atoms_around_the_adatom_A": "Sb 0.00 0.00 0.00; Ta -0.89 -1.76 -1.93; Ta 1.04 1.10 -2.32; Ta 1.98 -1.38 -1.84; Ta -1.84 0.93 -2.27; Ta 0.06 -0.74 -4.25"}, "saddle of the descent by a hop": {"energy_over_the_terrace_site_eV": 1.051, "nearest_neighbours_A": "1 Ta at 2.71, 1 Ta at 2.73", "distance_beyond_the_edge's_row_A": 1.19, "height_over_the_edge's_row_A": 2.01, "most_displaced_atom_of_the_slab": "Ta, by 0.10 Å", "adatom's_Bader_charge_e": -0.47, "adatom's_Hirshfeld_moment_muB": 0.0, "change_in_the_work_function_eV": 0.29, "adatom's_rough_share_of_the_motion_along_the_path": 0.96, "atoms_around_the_adatom_A": "Sb 0.00 0.00 0.00; Ta 1.46 0.78 -2.15; Ta -1.45 0.80 -2.17; Ta 0.30 -1.08 -3.93; Ta 0.32 3.31 -2.59; Ta 4.25 0.75 -2.18; Ta -2.55 -1.09 -3.98; Ta -0.57 1.58 -4.58"}, "saddle of the descent by exchange": {"energy_over_the_terrace_site_eV": 0.974, "nearest_neighbours_A": "1 Ta at 2.78, 1 Ta at 2.83, 1 Ta at 2.88, 1 Ta at 3.17", "distance_beyond_the_edge's_row_A": -0.82, "height_over_the_edge's_row_A": 1.73, "most_displaced_atom_of_the_slab": "Ta, by 1.32 Å, with its neighbours 1 Ta at 2.55, 1 Ta at 2.62, 1 Sb at 2.78, 1 Ta at 2.80 Å", "adatom's_Bader_charge_e": -0.68, "adatom's_Hirshfeld_moment_muB": 0.0, "change_in_the_work_function_eV": 0.01, "adatom's_rough_share_of_the_motion_along_the_path": 0.26, "atoms_around_the_adatom_A": "Sb 0.00 0.00 0.00; Ta 0.05 -2.39 -1.40; Ta -1.37 1.49 -1.98; Ta 1.58 1.45 -1.92; Ta 2.55 -1.16 -1.48; Ta -2.90 -0.98 -1.56; Ta 0.62 -0.39 -3.78"}, "site at the step's foot": {"energy_over_the_terrace_site_eV": -0.78, "nearest_neighbours_A": "1 Ta at 2.82, 1 Ta at 2.86, 1 Ta at 2.89, 1 Ta at 3.06, 1 Ta at 3.21, 1 Ta at 3.32", "distance_beyond_the_edge's_row_A": 2.69, "height_over_the_edge's_row_A": 0.09, "most_displaced_atom_of_the_slab": "Ta, by 0.20 Å", "adatom's_Bader_charge_e": -0.69, "adatom's_Hirshfeld_moment_muB": 0.0, "change_in_the_work_function_eV": 0.05, "atoms_around_the_adatom_A": "Sb 0.00 0.00 0.00; Ta 1.07 0.78 -2.49; Ta -0.87 -1.95 -1.90; Ta -0.85 2.71 -0.53; Ta -1.87 0.77 -2.30; Ta 2.02 2.42 -0.61; Ta 1.99 -1.86 -1.89"}, "saddle along the step's foot": {"energy_over_the_terrace_site_eV": -0.165, "nearest_neighbours_A": "1 Ta at 2.80, 1 Ta at 2.86, 1 Ta at 2.90", "distance_beyond_the_edge's_row_A": 2.81, "height_over_the_edge's_row_A": 0.22, "most_displaced_atom_of_the_slab": "Ta, by 0.13 Å", "adatom's_Bader_charge_e": -0.61, "adatom's_Hirshfeld_moment_muB": 0.0, "change_in_the_work_function_eV": 0.06, "adatom's_rough_share_of_the_motion_along_the_path": 0.91, "atoms_around_the_adatom_A": "Sb 0.00 0.00 0.00; Ta -0.22 0.90 -2.64; Ta 0.81 -1.84 -2.03; Ta 0.85 2.69 -0.70; Ta -1.97 2.61 -0.75; Ta -2.02 -1.78 -2.02; Ta 2.65 0.85 -2.47; Ta -3.05 0.86 -2.55"}}, "clean_surface": {"work_function_eV": {"PBEsol": 4.48, "r²SCAN+rVV10": 4.53, "RPBE": 4.24}, "largest_Hirshfeld_moment_of_an_atom_muB": {"PBEsol": 0.0, "r²SCAN+rVV10": 0.38, "RPBE": 0.0}}, "free_atom": {"moment_muB": {"PBEsol": 3.0, "r²SCAN+rVV10": 3.0, "RPBE": 3.0}}, "notes_on_the_results": {"doubts": ["For the terrace site and saddle on the terrace, the program warned in r²SCAN+rVV10 that it couldn't confirm the electronic state as the lowest.", "The clean slab is magnetic in r²SCAN+rVV10 (up to 0.38 μB on an atom), but not in PBEsol and RPBE. That magnetism may be an error of the functional, which its values then carry."]}, "run_times": ["r²SCAN+rVV10 relaxation of a bulk metal in the DFT code (1 atoms): 12 s on 8 vCPUs (AMD EPYC).", "r²SCAN+rVV10 relaxation of a clean slab (80 atoms): 391 s on one H100.", "PBEsol relaxation of a bulk metal in the DFT code (1 atoms): 8 s on 8 vCPUs (AMD EPYC).", "PBEsol relaxation of a clean slab, 2 runs (80 atoms): 20 to 40 s each on one H100.", "search for sites and paths on the learned potential PET-MAD-S v1.6.0 (81 atoms): 195 s on 8 vCPUs (AMD EPYC).", "PBEsol single points that steer the search in the DFT code, 4 runs (81 atoms): 15 to 31 s each on one H100.", "search for sites and paths on the learned potential PET-MAD-S v1.6.0, corrected to the DFT points so far, 2 runs (81 atoms): 283 to 469 s each on 8 vCPUs (AMD EPYC, Intel Xeon).", "PBEsol points that settle a minimum, and its search for lower states, in the DFT code, 3 runs (81 atoms): 45 to 55 s each on one H100.", "PBEsol points that settle a saddle, and its search for lower states, in the DFT code, 4 runs (81 atoms): 50 to 107 s each on one H100.", "PBEsol single point of a clean slab, with the search for lower states, in the DFT code (80 atoms): 34 s on one H100.", "PBEsol states of a free atom in the DFT code (1 atoms): 12 s on 8 vCPUs (AMD EPYC).", "PBEsol single points for the adatom's vibrations in the DFT code, 6 runs (81 atoms): 29 to 38 s each on one H100.", "r²SCAN+rVV10 single point of a clean slab, with the search for lower states, in the DFT code (80 atoms): 180 s on one H100.", "r²SCAN+rVV10 states of a free atom in the DFT code (1 atoms): 40 s on 8 vCPUs (AMD EPYC).", "r²SCAN+rVV10 points that settle a minimum, and its search for lower states, in the DFT code, 3 runs (81 atoms): 145 to 266 s each on one H100.", "r²SCAN+rVV10 points that settle a saddle, and its search for lower states, in the DFT code, 4 runs (81 atoms): 136 to 233 s each on one H100.", "RPBE relaxation of a bulk metal in the DFT code (1 atoms): 9 s on 8 vCPUs (AMD EPYC).", "RPBE relaxation of a clean slab, 2 runs (80 atoms): 24 to 44 s each on one H100.", "RPBE single point of a clean slab, with the search for lower states, in the DFT code (80 atoms): 39 s on one H100.", "RPBE states of a free atom in the DFT code (1 atoms): 14 s on 8 vCPUs (AMD EPYC).", "RPBE points that settle a minimum, and its search for lower states, in the DFT code, 3 runs (81 atoms): 52 to 55 s each on one H100.", "RPBE points that settle a saddle, and its search for lower states, in the DFT code, 4 runs (81 atoms): 51 to 72 s each on one H100."]}